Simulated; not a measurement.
{"formula": "La2Pd6Sn", "space_group": "P-3m1", "property": "Mössbauer parameters", "of": {"nucleus": "119Sn"}, "method": {"name": "r²SCAN", "program": "dft", "known_error": "In our tests its isomer shifts missed 27 measured ones by 0.12 mm/s on average, and its splittings were typically a quarter off, and too large for tin(II)."}, "notes": ["The parameters are for atoms at rest. Velocities are for the γ ray of 23.87 keV. The splitting has the sign of eQVzz, for the excited level's tabulated quadrupole moment Q of −132 mb (Stone, IAEA, INDC(NDS)-0833, 2021).", "The isomer shift is against CaSnO₃ or SnO₂, from the density at the nucleus by a straight line that is fitted to the measured shifts of 27 sites. How well it ranks similar crystals hasn't been tested.", "Spin–orbit coupling is left out, which can move the gradients at and beside Sn. In our tests it moved some heavy elements' by next to nothing, and Bi's in Bi₂Se₃ by over half."], "values": {"sites": {"Sn": {"isomer_shift_mm_per_s": 1.69, "quadrupole_splitting_mm_per_s": 0.83, "Vzz_1e21_V_per_m2": -10.0, "asymmetry": 0, "Vzz_axis": "along c"}}}, "structure": {"cell": {"a": 5.808, "c": 6.166}, "sites": [["La", "2d", "1/3", "2/3", 0.1948], ["Pd", "6i", 0.1742, 0.8258, 0.6784], ["Sn", "1a", 0, 0, 0]], "relaxed_in": "r²SCAN", "starting_structure": "a calculated one from the Alexandria database"}, "ground_state": {"method": "r²SCAN", "program": "dft", "energy_above_hull_meV_per_atom": 53, "magnetic_order": "none"}, "notes_on_the_results": {"notes": ["By Löwdin's projections, Sn's valence shell holds 1.35 s and 2.74 p electrons, of which the p orbital along the axis of Vzz holds 0.98 electrons, and the two across it 0.88 each on average. These counts move charge from anions to cations, so they compare only between sites with like neighbours, and to about 0.03 electron. In our tests an imbalance of under 0.2 electron followed the gradient poorly. In a few test crystals an s electron was worth about +3.6 mm/s of shift, and a p electron −0.4."]}, "run_times": {"this_property": ["r²SCAN single point with electric field gradients, 2 runs (9 atoms): 15 s (1,152 k-points) and 20 s (2,496 k-points) on 16 vCPUs (AMD EPYC).", "r²SCAN single point (9 atoms, 600 k-points): 21 s on 4 vCPUs (AMD EPYC).", "Together these used 11 vCPU-minutes."]}}